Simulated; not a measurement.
{"formula": "Ag2InGaSe4", "space_group": "I-4", "property": "surface energy and band edges", "of": {"face": "(1 0 2)", "terminations": ["Se, with Ag2InGaSe2 at 0.11 Å beneath it as cut", "Se, with Ag2InGaSe2 at 0.13 Å beneath it as cut"]}, "method": {"name": "r²SCAN+rVV10 on a slab, with HSE06 for the band edges that are marked so", "program": "dft", "known_error": "In our tests on ten faces, ionisation energies were on average 0.4 eV off in HSE06 and 0.8 in r²SCAN, and up to 1.1 and 1.7 too low (MgO), and seven faces' affinities 0.3 and 0.4 eV off on average, and up to 0.9 and 1.2; the surface energy is untested."}, "notes": ["The band edges are the crystal's own, and leave out the face's states in the gap, which either side may hold.", "The cut breaks 4.0 Ag–Se (2.63 to 2.65 Å), 2.0 Ga–Se (2.41 Å) and 2.0 In–Se (2.60 Å) bonds per nm², for the two new faces together.", "The slab's two sides differ, so its energy and stress are their means, and any pair of numbers is in the order of the terminations.", "The slab is bare and stoichiometric. A learned potential (PET-OMat) chose its cut and starting positions, from which r²SCAN+rVV10 relaxed it, with its middle held. A reconstruction may have been missed.", "The remaining notes are on the crystal's structure and ground state.", "r²SCAN+rVV10 puts Cu's and Ag's filled d levels too high, so such a compound's gap is typically 0.6 to 1.1 eV too narrow, and can close."], "structure": {"cell": {"a": 6.048, "c": 11.377}, "sites": [["Ag", "2a", 0, 0, 0], ["Ag", "2c", 0, 0.5, 0.25], ["In", "2b", 0, 0, 0.5], ["Ga", "2d", 0, 0.5, 0.75], ["Se", "8g", 0.2316, 0.2643, 0.6312]], "relaxed_in": "r²SCAN+rVV10", "starting_structure": "a calculated one from the Materials Project", "slab": {"atoms": 64, "thickness_A": 16.6, "surface_cell": {"a": 6.05, "b": 16.61, "gamma": 90.0}}}, "values": {"mean_surface_energy_J_per_m2": 0.51, "ionisation_energy_eV": [5.68, 5.65], "electron_affinity_eV": [5.07, 5.05], "ionisation_energy_hse06_eV": [6.02, 6.0], "electron_affinity_hse06_eV": [4.84, 4.82], "filled_surface_states_above_valence_top_eV": 0.13, "mean_tensile_surface_stress_averaged_over_directions_N_per_m": 0.4, "outer_atoms_move_out_from_slab_middle_A": [{"Se": 0.21}, {"Se": 0.47}]}, "ground_state": {"method": "r²SCAN+rVV10", "program": "dft", "energy_above_hull_meV_per_atom": 1, "magnetic_order": "none"}, "run_times": {"this_property": ["The learned potential PET-OMat, first guess at the structure, which DFT may not use (8 atoms): 8 s on 4 vCPUs (Intel Xeon).", "The learned potential PET-OMat, screening and relaxations of candidate slabs, 3 runs (at most 128 atoms): from 73 s (1 face) to 4.6 min (14 faces) on 16 vCPUs (Intel Xeon), summing to 7.0 min.", "r²SCAN+rVV10 single point, 21 runs: from 12 s (8 atoms, 170 k-points) to 11 min (128 atoms, 18 k-points, cell with vacuum) on 16 vCPUs (AMD EPYC), summing to 32 min.", "r²SCAN+rVV10 single point, 2 runs (8 atoms): 12 s (128 k-points) and 24 s (140 k-points) on 4 vCPUs (AMD EPYC).", "r²SCAN+rVV10 relaxation in a fixed cell, 8 runs (cell with vacuum): from 44 s (24 atoms, 16 k-points, 5 steps) to 4.5 min (64 atoms, 8 k-points, 6 steps) on 16 vCPUs (AMD EPYC), summing to 11 min.", "r²SCAN+rVV10 single point with band energies, 4 runs (cell with vacuum): from 56 s (32 atoms, 20 k-points, bands at 20 k-points) to 3.0 min (64 atoms, 10 k-points, bands at 17 k-points) on 16 vCPUs (AMD EPYC), summing to 6.6 min.", "r²SCAN+rVV10 single point with band energies, 2 runs (8 atoms, bands at 1 k-point): 11 s (75 k-points) and 12 s (5×5×5 k-mesh) on 4 vCPUs (AMD EPYC).", "HSE06 single point (8 atoms, 75 k-points): 16 s on 16 vCPUs (AMD EPYC).", "HSE06 single point, 4 runs (cell with vacuum): from 8.2 min (24 atoms, 9 k-points) to 15 min (40 atoms, 3 k-points) on 16 vCPUs (AMD EPYC), summing to 40 min.", "Together these used 26 vCPU-hours.", "These runs were for 5 cuts of its faces together."]}}